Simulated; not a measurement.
{"material": "amorphous SiO₂/largely crystalline HfO₂ with an oxide layer of 50% Ca and 50% V", "family": "dipole layers between amorphous silica and largely crystalline hafnia", "design": {"dopant": "V", "codopant": "Ca", "share": 50}, "added_cations_1e14_per_cm2": {"Ca": 3.63, "V": 3.63}, "method": "Learned potentials made this structure. NEP89 quenched the two films, and PET-MAD relaxed them, and then, with every mass set to 25 u, melted the middle of the stack at 5000 K, held it at 3200 K for 4.5 ps, cooled it to 1400 K in 9 ps and then to 100 K, and relaxed it. r²SCAN at 500 eV (PAW, Γ point, dipole correction) then relaxed it for up to 12 steps, towards 0.12 eV/Å. Atoms tagged 0 stayed where the potentials put them, and those tagged 2 moved as one body. The undoped stacks' and crystalline oxides' values were calculated beforehand in the DFT code, with the same PAW files. A threshold shift is the vacuum step of a blank, which is the same stack with a layer of HfO₂, less this stack's.", "check_against_measurements": "This method missed its check: for six elements, differences between mean shifts were 0.32 V off, where 0.25 was allowed and predicting no change gives 0.44. That supports a large change's direction, and not its size. The other quantities are unchecked. No measured shift was compared for Ca. No measured shift was compared for V.", "limits": "There is no silicon channel, gate metal or fixed charge, and the layer was put at the interface by hand. The potentials have no explicit long-range electrostatics. PET-MAD's energies favour large dipoles more than r²SCAN's do, so it probably exaggerates differences between layers. The slab's free faces can set its gap. The melt's height is fixed by an assumed volume for each oxide, which the added thickness mostly repeats.", "note": "This is one small glass. Its step scatters from glass to glass by 0.6 to 1.2 V, depending on the layer, so only the mean of many is a prediction. A state's shares are as the DFT code divides it among the atoms, and another division would give other shares.", "zero_of_the_shifts": "The blank only adds HfO₂ to HfO₂, which should shift nothing, yet its vacuum step lies 0.26 ± 0.05 V from that of the stack with no layer, for an unknown cause. So the zero of these shifts is unsure by about that much, and those from the blank were mostly more negative than the measured ones.", "threshold_shift_of_all_cells_V": {"mean": -0.454, "standard_error": 0.074, "cells": 126, "mean_from_the_stack_with_no_layer": -0.197}, "r2SCAN": {"vacuum_step_hafnia_less_silica_eV": -0.927, "slab_gap_eV": 2.123, "highest_filled_state_shares": {"O": 0.94, "Si": 0.05, "Hf": 0.0, "Ca": 0.01, "V": 0.0}, "lowest_empty_state_shares": {"O": 0.26, "Si": 0.0, "Hf": 0.04, "Ca": 0.0, "V": 0.7}, "threshold_shift_V": -0.718, "largest_force_left_eV_per_angstrom": 0.106, "dopants": {"Ca": {"effective_coordination_number": 5.31, "oxygen_bond_angstrom": 2.375, "share_of_its_oxygens_on_Si": 0.24, "share_of_its_oxygens_on_Hf": 0.67}, "V": {"effective_coordination_number": 3.85, "oxygen_bond_angstrom": 1.714, "share_of_its_oxygens_on_Si": 0.12, "share_of_its_oxygens_on_Hf": 0.69}}, "Si_O_Si_bridges": 46, "oxygens_on_one_Si": 4, "O_O_bonds": 0}, "structure_from_the_learned_potentials": {"cell_angstrom": [10.5, 10.5, 29.0], "elements": "O Si Si O O Si Si O O Si O O Si O O O O O Si O O O O O O O O O Si O O Si O O O Si Si O O O Si O O O Si O O Si O O Si Si Si O Si O O O O Si O O Si Si Si O Si Si O O O O O O Hf O Hf Hf O O O O Hf Hf O Hf O O O O O O Hf Hf O O Hf Hf O O Hf O O Hf Hf O O O O Hf Hf O O Hf O O Hf O O O O O Hf O O Hf O Hf O Hf O O O O Hf O O O Hf O O O O Hf O Ca O Ca Ca V O O V O V V O O Ca O O O O O O O", "tags": "0111010000010110100011110101010100000000111101111010001110010101110110011122112221212211122212112211221222211112112111221212121112222212112211211111111111111111111111", "positions_angstrom": [[0.079, 10.281, 7.554], [8.756, 4.158, 11.004], [5.697, 6.169, 9.858], [1.106, 3.567, 9.696], [1.404, 2.57, 7.35], [6.837, 3.441, 8.965], [5.028, 10.358, 6.918], [2.867, 2.865, 5.24], [10.083, 4.404, 7.574], [9.795, 4.608, 5.962], [2.537, 8.238, 8.322], [8.268, 3.297, 9.699], [1.362, 2.436, 5.728], [8.338, 7.73, 11.211], [4.405, 0.692, 10.814], [9.0, 10.304, 5.395], [6.455, 7.512, 9.311], [5.268, 10.115, 8.497], [1.043, 3.939, 8.15], [8.203, 4.44, 5.611], [8.529, 9.197, 8.989], [5.503, 6.492, 11.483], [1.258, 1.815, 11.577], [0.111, 8.156, 10.081], [4.459, 1.349, 6.615], [9.755, 0.22, 12.419], [0.972, 0.906, 5.338], [4.209, 8.649, 10.708], [0.024, 10.211, 5.916], [1.67, 4.529, 12.009], [4.045, 9.175, 6.385], [4.892, 2.243, 11.041], [6.815, 3.069, 7.394], [0.403, 8.743, 5.395], [2.076, 5.134, 7.755], [9.358, 0.05, 8.606], [3.682, 5.298, 7.977], [0.218, 3.483, 5.202], [10.279, 6.094, 5.512], [7.656, 1.917, 5.275], [4.343, 7.602, 11.941], [0.302, 6.78, 12.249], [9.556, 5.5, 10.416], [3.487, 3.077, 10.875], [0.621, 7.326, 6.135], [4.197, 5.648, 9.478], [7.829, 4.735, 12.17], [5.08, 9.934, 10.124], [6.596, 9.686, 10.719], [2.228, 7.192, 5.925], [9.797, 7.027, 10.979], [4.264, 2.882, 6.086], [7.805, 0.562, 6.14], [8.265, 0.832, 7.685], [10.185, 1.428, 11.394], [5.704, 2.558, 9.651], [6.624, 5.028, 9.262], [6.435, 10.212, 6.136], [4.238, 3.925, 7.343], [1.684, 6.104, 11.644], [4.31, 6.599, 7.223], [1.711, 6.358, 10.018], [3.308, 7.849, 6.933], [1.921, 3.214, 11.063], [1.196, 7.564, 9.006], [9.86, 0.858, 9.905], [7.058, 3.302, 5.823], [7.503, 8.542, 10.024], [2.954, 6.865, 12.272], [5.545, 3.432, 5.206], [0.199, 7.421, 7.72], [9.457, 2.843, 11.776], [9.336, 7.395, 20.126], [5.221, 5.793, 17.446], [4.15, 3.71, 22.273], [0.268, 3.712, 23.747], [9.237, 8.208, 16.226], [6.522, 10.269, 17.36], [5.565, 5.464, 21.79], [3.036, 5.459, 21.985], [2.71, 0.208, 23.795], [1.646, 1.135, 16.113], [6.813, 1.959, 23.373], [8.979, 5.442, 19.42], [8.287, 5.46, 21.985], [6.814, 8.958, 23.373], [2.784, 5.735, 18.085], [1.232, 3.828, 16.836], [7.068, 6.013, 19.302], [7.959, 7.208, 23.797], [5.519, 3.712, 23.745], [5.563, 1.962, 21.787], [0.892, 1.621, 19.785], [1.565, 8.957, 23.374], [6.795, 4.642, 14.951], [9.065, 3.596, 20.16], [1.564, 5.458, 23.375], [4.151, 7.21, 22.274], [8.62, 4.22, 17.704], [8.45, 8.363, 14.115], [1.564, 1.959, 23.373], [0.268, 0.212, 23.746], [2.822, 9.575, 17.584], [9.402, 3.71, 22.273], [9.4, 7.211, 22.273], [0.268, 7.214, 23.749], [0.314, 1.963, 21.789], [10.199, 1.911, 18.204], [9.679, 0.239, 20.132], [3.569, 9.071, 19.53], [5.054, 5.499, 19.363], [3.037, 8.958, 21.985], [2.77, 1.671, 18.437], [6.892, 5.024, 16.835], [7.96, 0.208, 23.796], [1.726, 10.328, 19.898], [1.814, 7.515, 17.217], [4.298, 3.732, 20.064], [2.709, 7.206, 23.797], [3.036, 1.961, 21.984], [0.166, 8.816, 17.617], [8.286, 8.96, 21.985], [10.05, 1.527, 16.21], [2.71, 3.709, 23.798], [0.428, 7.062, 15.838], [9.4, 0.21, 22.272], [4.246, 0.334, 20.22], [4.902, 1.977, 19.208], [3.649, 10.247, 15.087], [4.149, 0.21, 22.272], [5.518, 0.214, 23.746], [0.315, 5.464, 21.79], [8.286, 1.961, 21.983], [5.518, 7.213, 23.748], [0.184, 8.968, 19.647], [0.315, 8.963, 21.789], [0.182, 5.81, 18.295], [6.723, 0.955, 19.154], [6.815, 5.458, 23.374], [5.565, 8.963, 21.79], [4.379, 7.237, 20.143], [6.308, 3.398, 18.375], [7.96, 3.708, 23.797], [8.127, 2.363, 18.667], [4.924, 8.143, 13.357], [7.438, 2.912, 13.61], [8.048, 1.293, 16.909], [7.01, 6.37, 13.42], [10.018, 4.94, 15.84], [8.821, 10.031, 13.788], [1.879, 7.874, 19.28], [5.876, 9.058, 15.791], [1.493, 4.62, 18.274], [7.523, 0.46, 13.968], [4.394, 8.793, 15.015], [3.012, 0.699, 17.0], [5.701, 2.52, 12.344], [3.354, 7.707, 15.852], [7.013, 8.347, 19.867], [4.804, 1.136, 17.185], [9.549, 2.881, 15.007], [1.466, 3.614, 19.652], [8.242, 6.5, 16.363], [5.353, 9.133, 18.542], [8.014, 8.994, 17.68], [9.747, 10.187, 15.291]]}, "structure_after_r2SCAN": {"cell_angstrom": [10.5, 10.5, 29.0], "elements": "O Si Si O O Si Si O O Si O O Si O O O O O Si O O O O O O O O O Si O O Si O O O Si Si O O O Si O O O Si O O Si O O Si Si Si O Si O O O O Si O O Si Si Si O Si Si O O O O O O Hf O Hf Hf O O O O Hf Hf O Hf O O O O O O Hf Hf O O Hf Hf O O Hf O O Hf Hf O O O O Hf Hf O O Hf O O Hf O O O O O Hf O O Hf O Hf O Hf O O O O Hf O O O Hf O O O O Hf O Ca O Ca Ca V O O V O V V O O Ca O O O O O O O", "tags": "0111010000010110100011110101010100000000111101111010001110010101110110011122112221212211122212112211221222211112112111221212121112222212112211211111111111111111111111", "positions_angstrom": [[0.079, 10.281, 7.554], [8.802, 4.228, 10.939], [5.686, 6.181, 9.838], [1.113, 3.598, 9.698], [1.404, 2.57, 7.35], [6.85, 3.445, 8.956], [5.028, 10.358, 6.918], [2.867, 2.865, 5.24], [10.083, 4.404, 7.574], [9.795, 4.608, 5.962], [2.537, 8.238, 8.322], [8.294, 3.352, 9.655], [1.362, 2.436, 5.728], [8.355, 7.744, 11.202], [4.433, 0.708, 10.844], [9.0, 10.304, 5.395], [6.481, 7.503, 9.286], [5.268, 10.115, 8.497], [1.043, 3.939, 8.15], [8.203, 4.44, 5.611], [8.538, 9.209, 9.009], [5.498, 6.532, 11.451], [1.324, 1.857, 11.548], [0.144, 8.205, 10.08], [4.459, 1.349, 6.615], [9.806, 0.299, 12.288], [0.972, 0.906, 5.338], [4.187, 8.665, 10.625], [0.024, 10.211, 5.916], [1.75, 4.568, 11.991], [4.045, 9.175, 6.385], [4.917, 2.268, 11.02], [6.815, 3.069, 7.394], [0.403, 8.743, 5.395], [2.076, 5.134, 7.755], [9.358, 0.05, 8.606], [3.682, 5.298, 7.977], [0.218, 3.483, 5.202], [10.279, 6.094, 5.512], [7.656, 1.917, 5.275], [4.349, 7.66, 11.885], [0.307, 6.776, 12.226], [9.588, 5.562, 10.321], [3.531, 3.111, 10.781], [0.621, 7.326, 6.135], [4.181, 5.666, 9.477], [7.881, 4.835, 12.091], [5.079, 9.956, 10.116], [6.587, 9.671, 10.717], [2.228, 7.192, 5.925], [9.823, 7.058, 10.947], [4.264, 2.882, 6.086], [7.805, 0.562, 6.14], [8.265, 0.832, 7.685], [10.252, 1.518, 11.302], [5.762, 2.507, 9.636], [6.58, 5.022, 9.23], [6.435, 10.212, 6.136], [4.238, 3.925, 7.343], [1.716, 6.141, 11.634], [4.31, 6.599, 7.223], [1.722, 6.384, 10.013], [3.308, 7.849, 6.933], [1.977, 3.257, 11.039], [1.2, 7.576, 9.0], [9.91, 0.934, 9.827], [7.058, 3.302, 5.823], [7.501, 8.538, 10.02], [2.965, 6.935, 12.265], [5.545, 3.432, 5.206], [0.199, 7.421, 7.72], [9.538, 2.933, 11.691], [9.45, 7.736, 19.854], [5.326, 6.168, 17.254], [4.25, 4.054, 22.001], [0.368, 4.057, 23.476], [9.313, 8.48, 16.023], [6.635, 10.613, 17.105], [5.665, 5.809, 21.518], [3.135, 5.804, 21.713], [2.81, 0.553, 23.524], [1.743, 1.441, 15.813], [6.913, 2.303, 23.102], [9.109, 5.77, 19.172], [8.387, 5.804, 21.714], [6.914, 9.302, 23.102], [2.87, 6.07, 17.793], [1.328, 4.144, 16.568], [7.198, 6.326, 19.067], [8.059, 7.552, 23.525], [5.618, 4.057, 23.473], [5.662, 2.307, 21.516], [1.001, 1.972, 19.521], [1.664, 9.301, 23.103], [6.809, 4.872, 14.799], [9.186, 3.918, 19.9], [1.664, 5.803, 23.104], [4.251, 7.554, 22.003], [8.734, 4.536, 17.477], [8.465, 8.569, 13.976], [1.664, 2.303, 23.102], [0.368, 0.557, 23.475], [2.924, 9.945, 17.321], [9.501, 4.054, 22.002], [9.5, 7.555, 22.002], [0.368, 7.558, 23.478], [0.413, 2.308, 21.518], [10.317, 2.242, 17.927], [9.779, 0.599, 19.852], [3.68, 9.427, 19.26], [5.176, 5.842, 19.163], [3.136, 9.303, 21.714], [2.878, 2.036, 18.143], [6.956, 5.315, 16.658], [8.06, 0.552, 23.524], [1.828, 10.683, 19.62], [1.88, 7.833, 16.976], [4.396, 4.065, 19.796], [2.809, 7.551, 23.526], [3.136, 2.306, 21.712], [0.259, 9.156, 17.362], [8.386, 9.304, 21.713], [10.163, 1.815, 15.959], [2.81, 4.053, 23.527], [0.5, 7.368, 15.598], [9.5, 0.555, 22.0], [4.334, 0.693, 19.95], [4.991, 2.312, 18.931], [3.749, 10.574, 14.814], [4.249, 0.554, 22.001], [5.618, 0.558, 23.474], [0.415, 5.808, 21.519], [8.386, 2.305, 21.712], [5.617, 7.557, 23.477], [0.288, 9.324, 19.384], [0.414, 9.307, 21.518], [0.291, 6.149, 18.012], [6.82, 1.296, 18.889], [6.915, 5.803, 23.103], [5.665, 9.307, 21.519], [4.49, 7.583, 19.877], [6.415, 3.719, 18.113], [8.06, 4.053, 23.526], [8.248, 2.681, 18.421], [4.982, 8.304, 13.221], [7.423, 3.084, 13.581], [8.151, 1.617, 16.655], [7.09, 6.56, 13.323], [10.095, 5.236, 15.597], [8.824, 10.227, 13.638], [1.983, 8.222, 19.022], [5.962, 9.371, 15.579], [1.601, 4.948, 17.996], [7.537, 0.677, 13.809], [4.479, 9.11, 14.812], [3.12, 1.046, 16.711], [5.71, 2.614, 12.313], [3.44, 8.041, 15.656], [7.117, 8.676, 19.596], [4.919, 1.466, 16.893], [9.636, 3.166, 14.775], [1.553, 3.968, 19.391], [8.316, 6.772, 16.127], [5.457, 9.496, 18.291], [8.102, 9.314, 17.454], [9.789, 10.45, 15.091]]}, "run_times": ["melt and quench of 2 cells with the learned potential PET-MAD, 64 runs (166 atoms): 2,355 to 5,177 s each on 4 vCPUs (AMD EPYC, Intel Xeon).", "r²SCAN relaxation, 128 runs (166 atoms): 123 to 894 s each on 16 vCPUs (AMD EPYC, Intel Xeon).", "HSE06 single point, 4 runs (166 atoms): 862 to 1,132 s each on 16 vCPUs (Intel Xeon)."]}